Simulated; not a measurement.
{"formula": "NaPbB5O9", "space_group": "P2_1/c", "property": "spin–orbit splittings at the band edges", "method": {"name": "r²SCAN with spin–orbit coupling", "program": "dft", "known_error": "In our tests on 11 semiconductors with no atom heavier than tellurium, r²SCAN's split-off energies were typically 5% under the measured ones (in Carrier and Wei, arXiv:cond-mat/0403409), while its gaps are usually too narrow, and its spin splittings have had only one test against measurement (Sakano et al., arXiv:1205.3005)."}, "notes": ["The bands, and so the gap, were made self-consistent with spin–orbit coupling, with no atom moved.", "The crystal has an inversion, which with time reversal keeps every level twofold, so no band's spins are split.", "Coordinates of k are in the reciprocal axes of the conventional cell.", "The remaining notes are on the crystal's structure and ground state.", "The gap in r²SCAN is typically 20 to 30% too narrow, by our tests.", "With spin–orbit coupling a gap in r²SCAN is usually too narrow, so it needn't be nearer the real one than the gap without."], "caution": "The crystal's structure or ground state is in some doubt; see the notes after the results.", "values": {"r²SCAN_gap_without_the_coupling_eV": 5.08, "r²SCAN_gap_with_the_coupling_eV": 4.65, "valence_top_at": "near k = (0, 0, 0.33)", "conduction_bottom_at": "zone-boundary point k = (0.5, 0, 0)", "valence_spin_splitting_meV": 0, "valence_spin_splitting_coefficient_α_eV_Å": 0, "conduction_spin_splitting_meV": 0, "conduction_spin_splitting_coefficient_α_eV_Å": 0}, "structure": {"cell": {"a": 6.525, "b": 13.067, "c": 8.594, "beta": 104.74}, "sites": [["Na", "4e", 0.0351, 0.0886, 0.3704], ["Pb", "4e", 0.4107, 0.7112, 0.4442], ["B", "4e", 0.0449, 0.1516, 0.8535], ["B", "4e", 0.0806, 0.2455, 0.1178], ["B", "4e", 0.2934, 0.5516, 0.7538], ["B", "4e", 0.3349, 0.1129, 0.7257], ["B", "4e", 0.4105, 0.562, 0.1314], ["O", "4e", 0.0044, 0.6733, 0.4933], ["O", "4e", 0.0107, 0.7436, 0.7556], ["O", "4e", 0.0828, 0.5636, 0.7211], ["O", "4e", 0.2463, 0.1934, 0.6024], ["O", "4e", 0.267, 0.1287, 0.8706], ["O", "4e", 0.2722, 0.0139, 0.6492], ["O", "4e", 0.3334, 0.6526, 0.0731], ["O", "4e", 0.3715, 0.0426, 0.3181], ["O", "4e", 0.4309, 0.6264, 0.7312]], "relaxed_in": "r²SCAN", "starting_structure": "a measured one from the Crystallography Open Database"}, "ground_state": {"method": "r²SCAN", "program": "dft", "energy_above_hull_meV_per_atom": 0, "magnetic_order": "none"}, "notes_on_the_results": {"notes": ["Without the coupling, neither edge is a threefold level that lies clear of the other bands, so no split-off energy is given.", "The remaining notes are on the crystal's structure and ground state.", "The ground state's band edges weren't searched for again with spin–orbit coupling, so its gap with that may be too wide."]}, "run_times": {"this_property": ["r²SCAN+SOC single point with band energies (64 atoms, 20 k-points, with a search for the band edges over many further k-points): 71 s on 16 vCPUs (AMD EPYC)."]}}